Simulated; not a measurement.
{"formula": "BaUZrO6", "space_group": "P-31c", "property": "band gap", "method": {"name": "HSE06, without phonons or spin–orbit coupling, but for the values that name the coupling", "program": "dft", "known_error": "In our three tests on gaps that end in an empty f level, HSE06 without spin–orbit coupling lay 0 to 1.1 eV above the measured optical gap."}, "notes": ["HSE06's band edges were sought on its k-mesh, at points where the ground state's bands lie at or near their edges, and where its own levels pointed to a narrower gap. So a place that symmetry doesn't fix is usually taken from those bands, and is only rough.", "The change that spin–orbit coupling makes to the gap is from HSE06 made self-consistent with it.", "Coordinates of k are in the reciprocal axes of the conventional cell."], "values": {"band_gap_eV": 4.1, "gap_type": "indirect, but nearly direct", "valence_top_at": "near k = (0.66, −0.33, 0.04)", "conduction_bottom_at": "Γ", "least_direct_gap_eV": 4.13, "least_direct_gap_at": "Γ", "band_gap_with_spin_orbit_eV": 3.76, "least_direct_gap_with_spin_orbit_eV": 3.78}, "structure": {"cell": {"a": 5.7, "c": 11.068}, "sites": [["Ba", "2b", 0, 0, 0], ["U", "2c", "1/3", "2/3", 0.25], ["Zr", "2d", "2/3", "1/3", 0.25], ["O", "12i", 0.0027, 0.3832, 0.15]], "relaxed_in": "r²SCAN", "starting_structure": "a calculated one from the Alexandria database"}, "ground_state": {"method": "r²SCAN", "program": "dft", "energy_above_hull_meV_per_atom": 74, "band_gap_eV": 2.5, "band_gap_with_spin_orbit_eV": 2.18, "magnetic_order": "none"}, "run_times": {"this_property": ["HSE06 single point with band energies, 2 runs (18 atoms, bands at 1 k-point): 36 s (18 k-points) and 50 s (32 k-points) on 16 vCPUs (Intel Xeon).", "HSE06+SOC single point with band energies (18 atoms, 18 k-points, bands at 1 k-point): 3.1 min on 32 vCPUs (Intel Xeon).", "Together these used 2.0 vCPU-hours."]}}